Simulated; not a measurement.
{"formula": "WO2", "space_group": "Pnma", "property": "orbital make-up of the electronic states", "method": {"name": "r²SCAN+U (U = 3 eV on W), with Löwdin's projections of the states", "program": "our DFT code", "known_error": "In our tests on eleven compounds of Cr to Ni, VASP's U, which acts on other orbitals than our DFT code's, gave the d states 1 to 9 points more of the valence edge, in one made the lowest empty state another band's, and moved the d states' centre up by up to 0.4 eV and the anion's p down by up to 0.6 in the five where those were compared, while another choice of orbitals often changes a share by 10 to 60% of itself."}, "notes": ["Our DFT code projects the states on free atoms' orbitals, made orthogonal by Löwdin's method, and our own script averages over energy, so counts and shares are approximate.", "A shell's centre is the mean energy of the middle 80% of its filled states, over all its element's atoms, and its marks are the means around their 10% and 90% points. Its count includes its share of the bonds, so a formally empty shell has one too.", "What a shell has below the lowest energy that is counted, as in the 2s bands of N, O and F, is left out, so its count can be short.", "Energies are from the valence-band top, and states are counted down to −12 eV. A shell may have gaps between its marks, so its centre is a mean and needn't be a level. Weight in a distant band can pull a mark far out, and the centre too.", "The U lowers the filled states of the shell that it acts on and raises the empty ones, so these figures depend on its size.", "The shares of the highest filled and the lowest empty state are means over any states that are degenerate with them. Those within 0.3 eV can differ, since a flatter band nearby can outweigh that state.", "The rest of the states lies in shells that aren't named, such as most elements' outer s, or in no orbital, as between the atoms. Most metals' empty p shells aren't projected on, so their neighbours' counts and shares take in part of that weight.", "These states are calculated without spin–orbit coupling, which would split W 5d.", "The remaining notes are on the crystal's structure and ground state.", "A real form can lie above another if it is made at high pressure or temperature. DFT can also misrank two forms, as r²SCAN puts rutile above anatase, and hcp Co above bcc.", "A U works against bonds between atoms of Mo or W, and favours moments in their place. There are such bonds in this crystal, whose energy above the hull may therefore be much too high, unless the competing phases have them too.", "In our tests on oxides, the gap in r²SCAN with a U missed measured ones by 0.5 eV on average, and was about as often too wide as too narrow."], "caution": "The crystal's structure or ground state is in some doubt; see the notes after the results.", "values": {"filled_shells": {"W 5d": {"electrons_per_atom": 3.7, "centre_eV": -4.03, "lower_mark_eV": -7.6, "upper_mark_eV": -0.5}, "O 2p": {"electrons_per_atom": 4.9, "centre_eV": -4.86, "lower_mark_eV": -7.4, "upper_mark_eV": -2.4}}, "shares_within_0.3_eV_of_the_valence_band_top_percent": {"W 5d": 68, "O 2p": 29, "the rest": 3}, "shares_within_0.3_eV_of_the_conduction_band_bottom_percent": {"W 5d": 72, "O 2p": 25, "the rest": 3}, "shares_of_the_highest_filled_state_percent": {"W 5d": 70, "O 2p": 27, "the rest": 3}, "shares_of_the_lowest_empty_state_percent": {"W 5d": 71, "O 2p": 27, "the rest": 2}}, "structure": {"cell": {"a": 9.709, "b": 8.457, "c": 4.787}, "sites": [["W", "4c", 0.1349, 0.25, 0.0212], ["W", "8d", 0.134, 0.6012, 0.5069], ["O", "4c", 0.2943, 0.25, 0.3053], ["O", "4c", 0.4592, 0.25, 0.7458], ["O", "8d", 0.0441, 0.0865, 0.279], ["O", "8d", 0.1991, 0.0722, 0.777]], "relaxed_in": "r²SCAN+U (U = 3 eV on W)", "starting_structure": "a calculated one from the Open Quantum Materials Database"}, "ground_state": {"method": "r²SCAN+U", "program": "our DFT code", "energy_above_hull_meV_per_atom": 70, "magnetic_order": "none"}, "notes_on_the_results": {"notes": ["The remaining notes are on the crystal's structure and ground state.", "The crystal lies 70 meV per atom above another structure of this formula, one from the Materials Project in space group P4_2/mnm.", "One compound that might be among its lowest competing phases, W₈O₂₁ (from the Materials Project, space group Pbam, with 116 atoms in its primitive cell), went uncalculated, so the energy above the hull may be too low.", "The lowest calculated mixture of competing phases rests on the fitted energy of W, with which that metal's compounds are usually off by 0.1 eV for each of its atoms, and seldom by over 0.3. Alloys and other metal-rich compounds of W are left out in r²SCAN+U, and one of them might lower the mixture."]}, "run_times": {"this_property": ["Our DFT code, r²SCAN+U single point with density of states (36 atoms, 54 k-points, 504-point k-mesh for the density of states): 42 s on 16 vCPUs (AMD EPYC)."]}}